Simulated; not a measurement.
{"formula": "Y4BS3", "space_group": "Cmmm", "property": "plasma frequency and Fermi velocity", "method": {"name": "r²SCAN", "program": "The DFT code and BoltzTraP2 26.3.1", "known_error": "In our tests on 28 metals, its plasma frequencies missed the measured ones by 13% in the median and were mostly too high, most of all in the magnets Fe and FeSn, at 1.7 and 2.6 times the measured."}, "notes": ["BoltzTraP2 interpolated the bands from 1343 irreducible k-points. The sums over the Fermi surface are at 300 K, without spin–orbit coupling. The plasma frequency is Drude's, unscreened. All electrons are taken to have one mean free path λ, which isn't calculated. Correlations that make electrons heavier are left out."], "structure": {"cell": {"a": 7.858, "b": 11.021, "c": 3.874}, "sites": [["Y", "4g", 0.2722, 0, 0], ["Y", "4j", 0, 0.2655, 0.5], ["B", "2c", 0.5, 0, 0.5], ["S", "2d", 0, 0, 0.5], ["S", "4e", 0.25, 0.25, 0]], "relaxed_in": "r²SCAN", "starting_structure": "a calculated one from the Alexandria database"}, "values": {"plasma_frequency_eV": 3.64, "rms_fermi_velocity_1e5_m_per_s": 6.66, "resistivity_times_mean_free_path_1e-16_ohm_m2": 25.2, "lowest_plasma_frequency_eV": 3.55, "highest_plasma_frequency_eV": 3.75, "resistivity_times_mean_free_path_along_best_axis_1e-16_ohm_m2": 23.7, "resistivity_times_mean_free_path_along_worst_axis_1e-16_ohm_m2": 27.1}, "ground_state": {"method": "r²SCAN", "program": "dft", "energy_above_hull_meV_per_atom": 9, "magnetic_order": "none"}, "notes_on_the_results": {"notes": ["The plasma frequency is 3.75 eV along c, 3.62 along a and 3.55 along b, with a root mean square of 3.64. On their own k-mesh, these sums have 0.24 states per eV and atom at the Fermi level.", "The resistivity times λ is 23.7 × 10⁻¹⁶ Ω m² along c, 25.1 along a and 27.1 along b, with a harmonic mean of 25.2."]}, "run_times": {"this_property": ["r²SCAN single point with band energies (8 atoms, 250 k-points, bands at 80 k-points): 21 s on 4 vCPUs (AMD EPYC).", "r²SCAN single point with band energies, 6 runs (8 atoms, 250 k-points): from 9 s (bands at 198 k-points) to 17 s (bands at 1,343 k-points) on 16 vCPUs (AMD EPYC), summing to 70 s.", "BoltzTraP2, band interpolation and Boltzmann transport, 4 runs (8 atoms, 3 bands): from 3 s (80 irreducible k-points) to 8 s (1,343 irreducible k-points) on 4 vCPUs (Intel Xeon), summing to 19 s.", "Together these used 21 vCPU-minutes."]}}